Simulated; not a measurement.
{"formula": "CaMg6Zr", "space_group": "P-6m2", "property": "orbital make-up of the electronic states", "method": {"name": "r²SCAN, with Löwdin's projections of the states", "program": "our DFT code", "known_error": "In our tests on 61 crystals, our DFT code and VASP agreed within 0.05 eV on a centre and 1 point on a share nine times in ten, but another choice of orbitals often changes a share by 10 to 60% of itself, and typically moves a centre by 0.1 eV, or by 0.3 for an early metal's d and 0.7 for a metal's p."}, "notes": ["Our DFT code projects the states on free atoms' orbitals, made orthogonal by Löwdin's method, and our own script averages over energy, so counts and shares are approximate.", "A shell's centre is the mean energy of the middle 80% of its filled states, over all its element's atoms, and its marks are the means around their 10% and 90% points. Its count includes its share of the bonds, so a formally empty shell has one too.", "Energies are from the Fermi level, and states are counted down to −17 eV. A shell may have gaps between its marks, so its centre is a mean and needn't be a level. Weight in a distant band can pull a mark far out, and the centre too.", "Densities of states are of both spins, and are converged to about 5%, except beside narrow peaks and in dips. Those at the Fermi level are averaged over about 0.1 eV, so beside a steep edge they take in its tail.", "The rest of the states lies in shells that aren't named, such as most elements' outer s, or in no orbital, as between the atoms. Most metals' empty p shells aren't projected on, so their neighbours' counts and shares take in part of that weight.", "The empty d shell of Ca is projected on for the shares, and not for the counts.", "The d shell of Ca is wide enough to take in part of the neighbours' states, so its weight at the Fermi level can be too high."], "caution": "The crystal's structure or ground state is in some doubt; see the notes after the results.", "values": {"filled_shells": {"Zr 4d": {"electrons_per_atom": 4.0, "centre_eV": -0.93, "lower_mark_eV": -2.6, "upper_mark_eV": -0.1}}, "states_at_the_fermi_level_per_eV_per_atom": 0.71, "mean_states_per_eV_per_atom_in_ranges_from_the_fermi_level": {"−1.5 to 0 eV": 0.64, "−0.3 to 0 eV": 0.81, "0 to 0.3 eV": 0.52, "0 to 1.5 eV": 0.57}, "shares_at_the_fermi_level_percent": {"Zr 4d": 43, "Ca 3d": 18, "the rest": 39}, "states_at_the_fermi_level_per_eV_per_atom_of_its_element": {"Ca 3d": 1.0, "Zr 4d": 2.45}}, "structure": {"cell": {"a": 6.558, "c": 5.128}, "sites": [["Ca", "1a", 0, 0, 0], ["Mg", "3j", 0.4962, 0.5038, 0], ["Mg", "3k", 0.8262, 0.1738, 0.5], ["Zr", "1d", "1/3", "2/3", 0.5]], "relaxed_in": "r²SCAN", "starting_structure": "a calculated one from the Alexandria database"}, "ground_state": {"method": "r²SCAN", "program": "our DFT code", "energy_above_hull_meV_per_atom": 75, "magnetic_order": "none"}, "notes_on_the_results": {"notes": ["Within 1.5 eV of the Fermi level the density of states, per eV and atom and averaged over about 0.1 eV, is highest (1.06) at +0.90 eV. It stays above half of that from +0.68 to +1.18 eV. Within 1.5 eV of the Fermi level it is lowest (0.35) at +1.30 eV.", "The remaining notes are on the crystal's structure and ground state.", "Another structure of this formula, one from the Materials Project in space group P4/mmm, lies 9 meV per atom below the crystal."]}, "run_times": {"this_property": ["Our DFT code, r²SCAN single point with density of states, 2 runs (8 atoms, 252 k-points, 1,872-point k-mesh for the density of states): 86 s to 3.2 min each on 4 vCPUs (Intel Xeon).", "Of these, the runs added for the analysis of the shells (methods run: r²SCAN) used 5.7 vCPU-minutes.", "Of these, the runs added for the analysis of the Fermi level (methods run: r²SCAN) used 13 vCPU-minutes.", "A calculation may also rest on runs that weren't added for it."]}}